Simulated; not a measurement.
{"formula": "Cr7Se8", "space_group": "C2/m", "property": "electric field gradients and quadrupole couplings", "method": {"name": "r²SCAN", "program": "dft", "known_error": "In our tests on 74 crystals, none a known magnet or with a U, 83 quadrupole couplings lay typically 10% from the measured ones, but small ones can be far off, and in four salts with nearly degenerate d orbitals Fe's Mössbauer splittings were mostly 1.6 to 3 times too large."}, "notes": ["The gradients are for atoms at rest. Vzz is the tensor's principal value of largest size. A coupling is the size of eQVzz/h, for the isotope's tabulated quadrupole moment Q (Stone, IAEA, INDC(NDS)-0833, 2021). A site's number counts its element's sites in the structure's order.", "The gradients are those of the magnetic state, whose order, uneven filling of the orbitals or slight distortion can give a site a gradient or an asymmetry that the structure's symmetry forbids. Where it makes a site's atoms differ, the largest is given. An NQR line leaves out the hyperfine field of that order, which would split it.", "The remaining notes are on the crystal's structure and ground state.", "Without a U, r²SCAN can turn an insulating sulfide or selenide with moments into a metal, as r²SCAN did GaV₄S₈ in our tests, though most such metals had no gap in HSE06 either.", "r²SCAN can give a metal moments that are too large, or that the real one lacks, and can choose the wrong order.", "r²SCAN's large moments on Cr made several metals' volumes over 5% too large in our tests.", "r²SCAN puts the magnetic metals Cr, Fe and Co too low in energy beside many of their compounds, so this crystal's energy above the hull may be too high."], "caution": "Some of these results are doubtful; see the notes after them.", "structure": {"cell": {"a": 12.222, "b": 7.474, "c": 8.829, "beta": 133.06}, "sites": [["Cr", "2a", 0, 0, 0], ["Cr", "4f", 0.25, 0.25, 0.5], ["Cr", "4h", 0, 0.2678, 0.5], ["Cr", "4i", 0.2647, 0, 0.0073], ["Se", "4i", 0.0349, 0, 0.3317], ["Se", "4i", 0.4522, 0, 0.6666], ["Se", "8j", 0.2162, 0.2428, 0.1693]], "relaxed_in": "r²SCAN", "starting_structure": "a measured one from the Crystallography Open Database"}, "values": {"sites": {"Cr1": {"Vzz_1e21_V_per_m2": -0.6, "asymmetry": 0.81, "Vzz_axis": "at 25° to its shortest bond (to Se)", "isotope": "53Cr", "quadrupole_coupling_size_MHz": 2.19, "highest_NQR_line_MHz": 1.21}, "Cr2": {"Vzz_1e21_V_per_m2": -0.7, "asymmetry": 0.54, "Vzz_axis": "at 68° to its shortest bond (to Se)", "isotope": "53Cr", "quadrupole_coupling_size_MHz": 2.53, "highest_NQR_line_MHz": 1.32}, "Cr3": {"Vzz_1e21_V_per_m2": -0.51, "asymmetry": 0.15, "Vzz_axis": "towards a neighbouring Se", "isotope": "53Cr", "quadrupole_coupling_size_MHz": 1.83, "highest_NQR_line_MHz": 0.92}, "Cr4": {"Vzz_1e21_V_per_m2": 0.23, "asymmetry": 0.79, "Vzz_axis": "at 30° to its shortest bond (to Se)", "isotope": "53Cr", "quadrupole_coupling_size_MHz": 0.848, "highest_NQR_line_MHz": 0.467}, "Se1": {"Vzz_1e21_V_per_m2": -2.15, "asymmetry": 0.79}, "Se2": {"Vzz_1e21_V_per_m2": -5.8, "asymmetry": 0.18}, "Se3": {"Vzz_1e21_V_per_m2": -6.03, "asymmetry": 0.36}}}, "ground_state": {"method": "r²SCAN", "program": "dft", "energy_above_hull_meV_per_atom": 9, "magnetic_order": "ferromagnetic"}, "notes_on_the_results": {"notes": ["At Cr1, a coarser mesh of k-points changes the gradient by 9%.", "At Cr2, a coarser mesh of k-points changes the gradient by 7%.", "At Cr4, a coarser mesh of k-points changes the gradient by 10%.", "By Löwdin's projections, Cr1's d orbitals hold 4.79 electrons, and dxy + dx²−y² − (dxz + dyz)/2 − dz² is −0.01, with z along the axis of Vzz; Cr2's d orbitals hold 4.82 electrons, and dxy + dx²−y² − (dxz + dyz)/2 − dz² is −0.03, with z along the axis of Vzz; Cr3's d orbitals hold 4.78 electrons, and dxy + dx²−y² − (dxz + dyz)/2 − dz² is +0.02, with z along the axis of Vzz. These counts move charge from anions to cations, so they compare only between sites with like neighbours, and to about 0.03 electron. A positive imbalance makes Vzz more positive, but uneven p orbitals, which aren't counted, often outweigh it.", "At Se1, Se2 and Se3, a coarser mesh of k-points may change the gradient by up to a quarter, or by 0.04 × 10²¹ V/m² where it is small.", "Where the asymmetry is near 1, Vzz's sign and axis say little.", "The remaining notes are on the crystal's structure and ground state.", "Its volume ends 5% larger than in the measured structure from which it began, which is beyond the usual error."]}, "run_times": {"this_property": ["r²SCAN single point with electric field gradients, 2 runs (15 atoms, spin-polarised): 74 s (7×7×7 k-mesh) and 2.1 min (672 k-points) on 16 vCPUs (AMD EPYC).", "r²SCAN single point (15 atoms, 7×7×7 k-mesh, spin-polarised): 77 s on 16 vCPUs (AMD EPYC).", "Together these used 75 vCPU-minutes."]}}